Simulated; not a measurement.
{"formula": "Cs3LaAc2Te6", "space_group": "C2/m", "property": "Bader charges", "method": {"name": "r²SCAN+rVV10, with Bader's analysis of the density", "program": "our DFT code", "known_error": "In our tests on over 100 crystals, our DFT code's and VASP's mean charges of an element differed by 0.01 e in the median, and by about 0.3 e at most, in perchlorates, where our DFT code's match a calculation with all the electrons."}, "notes": ["A Bader charge is not an oxidation state: in a salt it's usually smaller, and in an alloy it also counts how the atoms share the space.", "Our own script averages the atoms' charges, and gives any maximum of the density on a bond between two like atoms of a non-metal or metalloid to those atoms.", "The values leave out spin–orbit coupling.", "The remaining notes are on the crystal's structure and ground state.", "The gap in r²SCAN+rVV10 is typically 20 to 30% too narrow, by our tests.", "With spin–orbit coupling a gap in r²SCAN+rVV10 is usually too narrow, so it needn't be nearer the real one than the gap without."], "values": {"mean_charges_e": {"Cs": 0.76, "La": 1.78, "Ac": 1.92, "Te": -1.32}, "mean_basin_volumes_Å3": {"Cs": 41.6, "La": 24.3, "Ac": 27.9, "Te": 54.8}}, "structure": {"cell": {"a": 8.352, "b": 14.466, "c": 9.3, "beta": 107.42}, "sites": [["Cs", "2a", 0, 0, 0], ["Cs", "4g", 0, 0.3314, 0], ["La", "2d", 0, 0.5, 0.5], ["Ac", "4h", 0, 0.1664, 0.5], ["Te", "4i", 0.2418, 0, 0.7034], ["Te", "8j", 0.2305, 0.3369, 0.7025]], "relaxed_in": "r²SCAN+rVV10", "starting_structure": "a calculated one from the Alexandria database"}, "ground_state": {"method": "r²SCAN+rVV10", "program": "our DFT code", "energy_above_hull_meV_per_atom": 1, "magnetic_order": "none"}, "run_times": {"this_property": ["Our DFT code, r²SCAN+rVV10 single point with Bader charges (12 atoms, 84 k-points): 45 s on 16 vCPUs (Intel Xeon)."]}}